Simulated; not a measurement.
{"formula": "Al2O3", "space_group": "R-3c", "property": "the band gap in the modified Becke–Johnson potential, a semilocal stand-in for a hybrid", "method": {"name": "the mBJ potential, starting from the crystal as relaxed in r²SCAN", "program": "VASP 6.6.1", "run_in": "mBJ", "in_general": "Tran and Blaha's potential (2009) is made for gaps. It is self-consistent on the ground state's structure and magnetic order, without spin–orbit coupling. In our tests against measured gaps, it erred by 0.2 eV without bias for 29 common s–p semiconductors, where r²SCAN was 0.55 too low. mBJ averaged 0.7 too low for wide-gap insulators, 0.4 for empty d shells and 1.3 for copper(I). Open d shells can be far off. VASP gives the potential and its levels, and our own scripts find the band edges.", "caveats": ["The authors of mBJ fitted its two parameters to the measured band gaps of 23 solids, and this crystal may have been among them."]}, "values": {"band_gap_in_mBJ_in_eV": 8.09, "excess_of_the_least_direct_gap_over_the_band_gap_in_mBJ_in_eV": 0}, "structure": {"cell": {"a": 4.759, "c": 12.995}, "sites": [["Al", "12c", 0, 0, 0.1481], ["O", "18e", 0.3064, 0, 0.25]], "relaxed_in": "r²SCAN", "starting_structure": "a measured one from the Crystallography Open Database"}, "notes_on_the_results": {"notes": ["Band gap in mBJ, by VASP, on the structure that r²SCAN gave: 8.09 eV, direct, at Γ.", "The potential's strength c, which follows from the cell's mean of |∇ρ|/ρ, is 1.41. Becke and Johnson's own potential has c = 1.", "Band gap in r²SCAN itself, by our DFT code in the ground state: 7.14 eV, direct, at Γ."]}, "run_times": {"this_calculation": ["VASP, mBJ ground state and band-edge search (10 atoms, 100 k-points): 61 s on 16 vCPUs (AMD EPYC)."]}}